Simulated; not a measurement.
{"formula": "LiH", "space_group": "Fm-3m", "property": "relaxed structure and ground state", "method": {"name": "optB88-vdW", "program": "VASP 6.6.1", "in_general": "The crystal is relaxed with density functional theory in VASP, a plane-wave PAW code, using optB88-vdW, a nonlocal van der Waals functional, with spin. DFT starts from a learned potential's guess (PET-MAD or PET-OMat) where that lies near the starting structure, and from the starting structure too where the guess goes far. A few collinear magnetic orders are tried wherever a moment survives, and the relaxation keeps the starting symmetry unless such an order lowers it. All this is at 0 K, for perfectly ordered crystals, without zero-point energy, spin–orbit coupling or a Hubbard U. VASP gives the energies, forces and stresses, and our own optimiser moves the atoms and the cell, with the stress corrected for the finite cutoff."}, "structure": {"cell": {"a": 4.003}, "sites": [["Li", "4a", 0, 0, 0], ["H", "4b", 0.5, 0.5, 0.5]], "relaxed_in": "optB88-vdW", "starting_structure": "a measured one, of the deuterated compound, from the Crystallography Open Database", "before_relaxation": {"space_group": "Fm-3m", "cell": {"a": 4.074}, "sites": [["Li", "4a", 0, 0, 0], ["H", "4b", 0.5, 0.5, 0.5]]}}, "values": {"volume_Å3_per_atom": 8.02, "density_g_per_cm3": 0.82, "formation_energy_eV_per_atom": -0.515, "band_gap_eV": 3.32, "least_direct_gap_eV": 3.32, "magnetic_order": "none"}, "measured": ["Measured at an unlisted temperature: a = 4.074 Å (Wu et al., Acta Crystallographica B, 2007; COD 2102764). That crystal had deuterium in place of hydrogen. The relaxed volume is 5.1% smaller."], "notes_on_the_results": {"notes": ["Relaxed LiH: space group Fm-3m, 2 atoms in the primitive cell, 8.02 Å³ per atom, 0.82 g/cm³", "Neighbours: Li has 6 H at 2.00 Å [LiH₆ octahedron]. H has 6 Li at 2.00 Å. The shortest Li–Li distance is 2.83 Å.", "Formation energy: −0.515 eV per atom, from bcc Li (space group Im-3m) and H₂ molecules.", "Magnetism: no moments survive from a start with parallel spins.", "Band gap (optB88-vdW): 3.32 eV, direct, at X."]}, "run_times": {"this_calculation": ["VASP, optB88-vdW single point, 2 runs (2 atoms): 11 s (7×7×7 k-mesh, spin-polarised, light settings) and 11 s (11×11×11 k-mesh) on 16 vCPUs (AMD EPYC).", "The learned potential PET-OMat, finite-difference Hessian to precondition DFT's relaxation (2 atoms): 8 s on 4 vCPUs (AMD EPYC).", "VASP, optB88-vdW relaxation (2 atoms, 7×7×7 k-mesh, 3 steps): 12 s on 16 vCPUs (AMD EPYC).", "VASP, optB88-vdW single point with band energies (2 atoms, 8×8×8 k-mesh, bands at 145 k-points): 11 s on 16 vCPUs (AMD EPYC).", "Together these used 13 vCPU-minutes."]}}